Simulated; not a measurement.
{"formula": "NdFe3(BO3)4", "space_group": "R32", "property": "electric field gradients and quadrupole couplings", "method": {"name": "r²SCAN+U (U = 2.5 eV on Fe)", "program": "our DFT code", "known_error": "In our tests on 74 crystals, none a known magnet or with a U, 83 quadrupole couplings lay typically 10% from the measured ones, but small ones can be far off, and in four salts with nearly degenerate d orbitals Fe's Mössbauer splittings were mostly 1.6 to 3 times too large."}, "notes": ["The gradients are for atoms at rest. Vzz is the tensor's principal value of largest size. A coupling is the size of eQVzz/h, for the isotope's tabulated quadrupole moment Q (Stone, IAEA, INDC(NDS)-0833, 2021). A site's number counts its element's sites in the structure's order.", "The gradients are those of the magnetic state, whose order, uneven filling of the orbitals or slight distortion can give a site a gradient or an asymmetry that the structure's symmetry forbids. Where it makes a site's atoms differ, the largest is given. An NQR line leaves out the hyperfine field of that order, which would split it.", "Any hyperfine field from the 4f moments of Nd is left out.", "The remaining notes are on the crystal's structure and ground state.", "Nd is calculated as trivalent, with its 4f electrons held in the core, so their moment and levels are left out. Its PAW file is pslibrary's, regenerated with an added f projector that was set by agreement with VASP.", "In our tests on oxides, the gap in r²SCAN with a U missed measured ones by 0.5 eV on average, and was about as often too wide as too narrow.", "r²SCAN+U can choose the wrong magnetic order, or give one to a crystal that really has none."], "caution": "Some of these results are doubtful; see the notes after them.", "values": {"sites": {"Nd": {"Vzz_1e21_V_per_m2": null}, "Fe": {"Vzz_1e21_V_per_m2": -1.48, "asymmetry": 0.28}, "B1": {"Vzz_1e21_V_per_m2": 2.81, "asymmetry": 0.0, "Vzz_axis": "along c", "isotope": "11B", "quadrupole_coupling_size_MHz": 2.76, "highest_NQR_line_MHz": 1.38}, "B2": {"Vzz_1e21_V_per_m2": 2.73, "asymmetry": 0.05, "Vzz_axis": "at 88° to its shortest bond (to O)", "isotope": "11B", "quadrupole_coupling_size_MHz": 2.68, "highest_NQR_line_MHz": 1.34}, "O1": {"Vzz_1e21_V_per_m2": -5.67, "asymmetry": 0.77, "isotope": "17O", "quadrupole_coupling_size_MHz": 3.51, "highest_NQR_line_MHz": 0.964}, "O2": {"Vzz_1e21_V_per_m2": -7.6, "asymmetry": 0.5, "isotope": "17O", "quadrupole_coupling_size_MHz": 4.7, "highest_NQR_line_MHz": 1.35}, "O3": {"Vzz_1e21_V_per_m2": -6.18, "asymmetry": 0.93, "isotope": "17O", "quadrupole_coupling_size_MHz": 3.83, "highest_NQR_line_MHz": 1.02}}}, "structure": {"cell": {"a": 9.614, "c": 7.643}, "sites": [["Nd", "3a", 0, 0, 0], ["Fe", "9d", 0.5497, 0, 0], ["B", "3b", 0, 0, 0.5], ["B", "9e", 0.4472, 0, 0.5], ["O", "9e", 0.5906, 0, 0.5], ["O", "9e", 0.8564, 0, 0.5], ["O", "18f", 0.0249, 0.214, 0.1854]], "relaxed_in": "r²SCAN+U (U = 2.5 eV on Fe)", "starting_structure": "a measured one from the Crystallography Open Database"}, "ground_state": {"method": "r²SCAN+U", "program": "our DFT code", "energy_above_hull_meV_per_atom": 15, "magnetic_order_without_4f_moments": "antiferromagnetic"}, "notes_on_the_results": {"notes": ["In 10²¹ V/m², Vzz comes out as −8.55 (asymmetry 0.00) at Nd. That isn't given as a value, since the 4f electrons are frozen as a round shell, which leaves out their own gradient.", "By Löwdin's projections, B1's p orbital along the axis of Vzz holds 0.51 electrons, and the two across it 0.63 each on average; B2's p orbital along the axis of Vzz holds 0.52 electrons, and the two across it 0.64 each on average. These counts move charge from anions to cations, so they compare only between sites with like neighbours, and to about 0.03 electron. In our tests an imbalance of under 0.2 electron followed the gradient poorly.", "Where the asymmetry is near 1, Vzz's sign and axis say little."]}, "run_times": {"this_property": ["Our DFT code, r²SCAN+U single point with electric field gradients (40 atoms, 108 k-points, spin-polarised): 29 s on 16 vCPUs (AMD EPYC).", "Our DFT code, r²SCAN+U single point (40 atoms, 108 k-points, spin-polarised): 44 s on 16 vCPUs (AMD EPYC).", "Together these used 19 vCPU-minutes."]}}